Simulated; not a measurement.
{"formula": "Cr5Te6", "space_group": "P-31c", "property": "relaxed structure and formation energy", "method": {"name": "r²SCAN", "program": "dft", "known_error": "On magnetic metals in our tests, it missed measured formation enthalpies by 0.08 eV per atom and volumes by 2% on average. Its competing phases and elements may have used any of our builds. Put on one zero, their energies agreed within 0.13 meV per atom in nine of ten, but about one magnetic run in fifty ended in another state."}, "notes": ["A learned potential took the relaxation's first steps, and DFT finished it. No distortion of lower symmetry was looked for, except any that an order of spins or orbitals brings, so the crystal may be unstable against one.", "The values with spin–orbit coupling rest on a further run, with no atom moved and the spins started along c. All the others leave it out.", "The hull is built from a list of measured and predicted phases of these elements, in the same method. Most of those were relaxed by a learned potential and then loosely by DFT, which in a few left the potential's cell as it was.", "In our tests the cohesive energies of 22 transition metals missed by 0.4 eV per atom on average, and a compound carries its elements' errors in proportion.", "The states at the Fermi level are averaged over about 0.1 eV.", "A label such as Cr1 counts that element's sites, in the structure's order.", "The formation energy is relative to antiferromagnetic bcc Cr and trigonal Te.", "Our list of phases has no other structure of this formula, so none was compared.", "r²SCAN can give a metal moments that are too large, or that the real one lacks, and can choose the wrong order.", "r²SCAN's large moments on Cr made several metals' volumes over 5% too large in our tests.", "r²SCAN puts the magnetic metals Cr, Fe and Co too low in energy beside many of their compounds, so this crystal's energy above the hull may be too high."], "caution": "Some of these results are doubtful; see the notes after them.", "values": {"formation_energy_eV_per_atom": -0.438, "energy_above_hull_meV_per_atom": 3, "cohesive_energy_eV_per_atom": 3.26, "band_gap_eV": 0.0, "states_at_fermi_level_per_eV_per_atom": 0.39, "unenhanced_sommerfeld_coefficient_mJ_per_K2_per_mol_of_atoms": 0.91, "density_g_per_cm3": 6.28, "volume_Å3_per_atom": 24.67, "magnetic_order": "ferromagnetic", "kind_of_order_is_decided_in_this_method": true, "net_moment_μB_per_formula_unit": 18.0, "formation_energy_with_spin_orbit_eV_per_atom": -0.43, "band_gap_with_spin_orbit_eV": 0.0, "states_at_fermi_level_with_spin_orbit_per_eV_per_atom": 0.39, "dimensions_of_bonding": 3, "is_polar": false, "nearest_neighbours_Å": {"Cr–Te": 2.79}, "neighbours": {"Cr1": "6 Te at 2.85 Å and 2 Cr at 3.18 Å [CrTe₆ octahedron]", "Cr2": "6 Te at 2.81 Å and 2 Cr at 3.18 Å [CrTe₆ octahedron]", "Cr3": "6 Te at 2.82 Å [CrTe₆ octahedron]", "Cr4": "6 Te (3 at 2.79 and 3 at 2.83 Å) [CrTe₆ octahedron, angles 87 to 95°]", "Te": "5 Cr at 2.79 to 2.85 Å"}, "lowest_mixture_of_other_formulas": [{"formula": "Cr3Te4", "space_group": "C2/m", "share_of_atoms": 0.955, "formation_energy_eV_per_atom": -0.462, "structure_is_from": "the Materials Project"}, {"formula": "Cr", "share_of_atoms": 0.045}], "energy_above_that_mixture_meV_per_atom": 3}, "structure": {"cell": {"a": 7.024, "c": 12.702}, "sites": [["Cr", "2a", 0, 0, 0.25], ["Cr", "2b", 0, 0, 0], ["Cr", "2c", "1/3", "2/3", 0.25], ["Cr", "4f", "1/3", "2/3", 0.5072], ["Te", "12i", 0.0065, 0.3367, 0.1218]], "relaxed_in": "r²SCAN", "before_relaxation": {"source": "a guess, made by putting other elements into another crystal's structure, and relaxing or resizing it with learned potentials", "space_group": "P-31c", "cell": {"a": 7.037, "c": 12.601}, "sites": [["Cr", "2a", 0, 0, 0.25], ["Cr", "2b", 0, 0, 0], ["Cr", "2c", "1/3", "2/3", 0.25], ["Cr", "4f", "1/3", "2/3", 0.5086], ["Te", "12i", 0.0058, 0.3365, 0.1224]]}}, "notes_on_the_results": {"notes": ["Through their 6 Te, Cr1 and Cr3 each share faces with 2 Cr, edges with 3 Cr, and corners with 12 Cr (Cr–Te–Cr 129 to 133°). Through its 6 Te, Cr2 shares faces with 2 Cr, edges with 6 Cr, and corners with 6 Cr (Cr–Te–Cr 132°). Through its 6 Te, Cr4 shares a face with 1 Cr, edges with 6 Cr, and corners with 9 Cr (Cr–Te–Cr 129 to 133°).", "The relaxed crystal is itself among the listed phases, one built by analogy with a form of Cr₅S₆.", "The Cr ions lie on a symmetry axis and, by a rough count from the net moment, may have their d level partly filled, and no run started from a Jahn–Teller distortion that alternates from ion to ion. So r²SCAN could have missed a gap that needs such a distortion, or an order of the orbitals or charges."]}, "run_times": {"relaxation_and_ground_state": ["The learned potential PET-OMat, first guess at the structure, which DFT may not use (22 atoms): 13 s on 4 vCPUs (AMD EPYC).", "r²SCAN single point (22 atoms, 32 k-points, spin-polarised): 34 s on 4 vCPUs (Intel Xeon).", "r²SCAN single point, 23 runs (spin-polarised): from 16 s (22 atoms, 108 k-points, light settings) to 5.1 min (88 atoms, 36 k-points, light settings) on 16 vCPUs, summing to 18 min.", "r²SCAN relaxation, 2 runs (22 atoms, 75 k-points, spin-polarised, 5 steps): 37 to 71 s each on 16 vCPUs (Intel Xeon).", "r²SCAN single point with band energies, 3 runs (22 atoms, 196 k-points, spin-polarised): from 37 s (bands at 12 k-points) to 86 s (bands at 72 k-points) on 16 vCPUs (Intel Xeon), summing to 3.5 min.", "r²SCAN single point with density of states (22 atoms, 48 k-points, 384-point k-mesh for the density of states, spin-polarised): 46 s on 16 vCPUs (Intel Xeon).", "r²SCAN+SOC single point with density of states (22 atoms, 48 k-points, 384-point k-mesh for the density of states): 4.6 min on 16 vCPUs (Intel Xeon).", "Together these used 7.8 vCPU-hours."]}}